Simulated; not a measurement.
{"formula": "SrCu2O3", "space_group": "Cmmm", "property": "infrared spectrum", "method": {"name": "PBEsol+U (U = 7 eV on Cu), from the harmonic vibrations at Γ and the Born charges", "program": "dft", "known_error": "In our tests of r²SCAN on 200 measured infrared and Raman lines of 41 crystals, half of the frequencies were within 1.6% and nine in ten within 7%, soft ones worst, but no intensity was compared with a measurement; none of those tests was in PBEsol+U."}, "notes": ["By symmetry, the optical modes are 2Ag + 2B1g + 2B3g, seen in Raman spectra alone; and 3B1u + 3B2u + 3B3u, seen in infrared spectra alone.", "The lines are at their harmonic, transverse frequencies. Stability away from Γ wasn't calculated. Only some are described one by one, mostly the strongest. Intensities are areas, averaged over directions and for a mole of the formula as it's written. A relative one has the largest as 100. Brackets give the direction of the field that is absorbed. Only the main shares of the kinetic energy are given. A line with no motion named may still stretch bonds.", "The remaining notes are on the crystal's structure and ground state.", "The measured crystal that matches it was made under high pressure, and may be only metastable at normal pressure.", "r²SCAN can choose the wrong magnetic order, or give one to a crystal that really has none."], "caution": "The crystal's structure or ground state is in some doubt; see the notes after the results.", "structure": {"cell": {"a": 3.92, "b": 11.526, "c": 3.504}, "sites": [["Sr", "2a", 0, 0, 0], ["Cu", "4j", 0, 0.3347, 0.5], ["O", "2c", 0.5, 0, 0.5], ["O", "4j", 0, 0.1703, 0.5]], "relaxed_in": "r²SCAN", "starting_structure": "a calculated one from the Materials Project"}, "values": {"infrared_active_lines": 9, "strongest_line_cm-1": 506, "its_intensity_km_per_mol": 1192, "total_intensity_km_per_mol": 3244, "highest_polar_longitudinal_frequency_cm-1": 655, "lines": [{"frequency_cm-1": 110, "symmetry": "B1u (∥ c)", "relative_intensity": 0, "raman_active": false, "kinetic_energy": "O 61%, Sr 24%"}, {"frequency_cm-1": 146, "symmetry": "B1u (∥ c)", "relative_intensity": 7, "raman_active": false, "kinetic_energy": "Sr 40%, O 40%, Cu 20%"}, {"frequency_cm-1": 146, "symmetry": "B3u (∥ a)", "relative_intensity": 4, "raman_active": false, "kinetic_energy": "Sr 65%, Cu 29%"}, {"frequency_cm-1": 166, "symmetry": "B2u (∥ b)", "relative_intensity": 9, "raman_active": false, "kinetic_energy": "Sr 67%, Cu 25%"}, {"frequency_cm-1": 246, "symmetry": "B1u (∥ c)", "relative_intensity": 25, "raman_active": false, "kinetic_energy": "O 80%, Cu 17%"}, {"frequency_cm-1": 280, "symmetry": "B3u (∥ a)", "relative_intensity": 23, "raman_active": false, "kinetic_energy": "O 93%"}, {"frequency_cm-1": 506, "symmetry": "B3u (∥ a)", "relative_intensity": 100, "raman_active": false, "kinetic_energy": "O 82%, Cu 18%", "motion": "stretches Cu–O"}, {"frequency_cm-1": 509, "symmetry": "B2u (∥ b)", "relative_intensity": 50, "raman_active": false, "kinetic_energy": "O 82%, Cu 18%", "motion": "stretches Cu–O"}, {"frequency_cm-1": 589, "symmetry": "B2u (∥ b)", "relative_intensity": 54, "raman_active": false, "kinetic_energy": "O 91%", "motion": "stretches Cu–O"}], "all_absorbing_lines_cm-1": [110, 146, 146, 166, 246, 280, 506, 509, 589], "their_relative_intensities": [0, 7, 4, 9, 25, 23, 100, 50, 54]}, "ground_state": {"method": "r²SCAN", "program": "dft", "energy_above_hull_meV_per_atom": 8, "magnetic_order": "antiferromagnetic"}, "notes_on_the_results": {"notes": ["Perturbation theory here doesn't take r²SCAN with spin, so the crystal was relaxed again in PBEsol+U, with a U of 7 eV on Cu. These results are for that crystal, and the structure that is given is the one from which it began. The new cell is 0.7% smaller, and its gap on the k-mesh is 1.30 eV.", "The Born charges, as means over directions and each element's atoms, are 2.61 for Sr, 1.79 for Cu and −2.06 for O.", "The remaining notes are on the crystal's structure and ground state.", "The crystal's relaxation began in space group Pmmn with 12 atoms in the primitive cell, and ended within 0.03 Å of the higher symmetry of space group Cmmm.", "Without a U, the gap in r²SCAN of a compound with moments on an open d shell can be several times too narrow."]}, "run_times": {"this_property": ["PBEsol+U single point, 4 runs (24 atoms, spin-polarised): from 17 s (16 k-points, light settings) to 40 s (30 k-points) on 4 vCPUs (Intel Xeon), summing to 1.9 min.", "PBEsol+U single point (24 atoms, 144 k-points, spin-polarised): 11 s on 16 vCPUs (AMD EPYC).", "PBEsol+U search for the lowest filling of the orbitals, 2 runs (24 atoms, spin-polarised, light settings): 14 s (16 k-points) and 26 s (8 k-points) on 4 vCPUs (Intel Xeon).", "PBEsol+U relaxation (24 atoms, 30 k-points, spin-polarised, 7 steps): 44 s on 16 vCPUs (AMD EPYC).", "PBEsol+U single point with band energies, 5 runs (24 atoms, 144 k-points, spin-polarised): from 17 s (bands at 9 k-points) to 53 s (bands at 71 k-points) on 16 vCPUs, summing to 2.7 min.", "PBEsol+U DFPT Γ-point phonons, permittivity and Born charges with their ground state (24 atoms, 72 k-points, 576-point k-mesh for the field's response in a reduced basis, spin-polarised): 16 min on 32 vCPUs (AMD EPYC).", "Together these used 9.9 vCPU-hours."]}}